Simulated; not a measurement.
{"formula": "BaAl2", "space_group": "Fd-3m", "property": "pair of antisites", "of": {"defect": "Al and Ba on each other's sites", "charge": 0}, "method": {"name": "r²SCAN supercell, relaxed in a fixed cell", "program": "dft", "known_error": "It wasn't checked against measurement; in our tests larger cells changed it by up to 0.52 eV, and may change it by more where the two atoms aren't neighbours or leave their sites."}, "notes": ["The remaining notes are on the crystal's structure and ground state.", "A real form can lie above another if it is made at high pressure or temperature. DFT can also misrank two forms, as r²SCAN puts rutile above anatase, and hcp Co above bcc."], "caution": "The crystal's structure or ground state is in some doubt; see the notes after the results.", "structure": {"origin_choice": 2, "cell": {"a": 8.505}, "sites": [["Ba", "8a", 0.125, 0.125, 0.125], ["Al", "16d", 0.5, 0.5, 0.5]], "relaxed_in": "r²SCAN", "starting_structure": "a calculated one from the Materials Project"}, "values": {"energy_to_exchange_two_nearby_atoms_eV": null}, "ground_state": {"method": "r²SCAN", "program": "dft", "energy_above_hull_meV_per_atom": 59, "magnetic_order": "none"}, "notes_on_the_results": {"notes": ["Its energy isn't settled. Of the 25 atoms over 5.2 Å away, it moves 5 by more than the 0.5 Å that is allowed. The largest such move is Al's 0.76 Å, so the supercell may be too small for it, or the crystal unstable. It seems to shift the Fermi level of so small a supercell, which can make its energy far too high. In a supercell of 48 atoms that repeats every 12.0 Å, the calculation gave 0.86 eV for the exchange of Al–Ba (3.53 Å). A lone swap's energy in this crystal may be very different, so nothing here counts as a value. A learned potential (PET-OMat) gave DFT its first guess.", "The remaining notes are on the crystal's structure and ground state.", "Another structure of this formula, one built by analogy with a form of SrAl₂, in space group P4/nmm, lies 54 meV per atom below the crystal."]}, "run_times": {"this_property": ["The learned potential PET-OMat, relaxations of a supercell with an antisite pair (48 atoms, 1 defect position): 26 s on 16 vCPUs (Intel Xeon).", "r²SCAN relaxation in a fixed cell, 2 runs (48 atoms, 16 k-points): 38 s (7 steps) and 54 s (11 steps) on 16 vCPUs (Intel Xeon).", "r²SCAN single point, 2 runs (6 atoms): 5 s (128 k-points) and 8 s (10×10×10 k-mesh) on 4 vCPUs (Intel Xeon).", "r²SCAN single point (48 atoms, 5×5×5 k-mesh): 91 s on 16 vCPUs (Intel Xeon).", "Together these used 57 vCPU-minutes.", "Its runs, timed or not, include those on the perfect crystal."]}}